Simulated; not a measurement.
{"formula": "Pd5Sn7", "space_group": "C2", "property": "plasma frequency and Fermi velocity", "method": {"name": "r²SCAN", "program": "The DFT code and BoltzTraP2 26.3.1", "known_error": "In our tests on 28 metals, its plasma frequencies missed the measured ones by 13% in the median and were mostly too high, most of all in the magnets Fe and FeSn, at 1.7 and 2.6 times the measured."}, "notes": ["BoltzTraP2 interpolated the bands from 614 irreducible k-points. The sums over the Fermi surface are at 300 K, without spin–orbit coupling. The plasma frequency is Drude's, unscreened. All electrons are taken to have one mean free path λ, which isn't calculated. Correlations that make electrons heavier are left out."], "structure": {"cell": {"a": 13.134, "b": 4.364, "c": 9.601, "beta": 111.33}, "sites": [["Pd", "2a", 0, 0, 0], ["Pd", "4c", 0.1167, 0.0242, 0.3194], ["Pd", "4c", 0.1289, 0.0114, 0.8057], ["Sn", "2b", 0, 0.8577, 0.5], ["Sn", "4c", 0.0066, 0.5096, 0.8246], ["Sn", "4c", 0.2295, 0.0132, 0.1189], ["Sn", "4c", 0.2463, 0.0279, 0.6198]], "relaxed_in": "r²SCAN", "starting_structure": "a calculated one from the Materials Project"}, "values": {"plasma_frequency_eV": 4.47, "rms_fermi_velocity_1e5_m_per_s": 7.1, "resistivity_times_mean_free_path_1e-16_ohm_m2": 19.0, "lowest_plasma_frequency_eV": 3.06, "highest_plasma_frequency_eV": 5.91, "resistivity_times_mean_free_path_along_best_axis_1e-16_ohm_m2": 11.5, "resistivity_times_mean_free_path_along_worst_axis_1e-16_ohm_m2": 35.9}, "ground_state": {"method": "r²SCAN", "program": "dft", "energy_above_hull_meV_per_atom": 43, "magnetic_order": "none"}, "notes_on_the_results": {"notes": ["The plasma frequency is 5.91 eV along b, 3.95 at 5° from c and 3.06 at 5° from the normal to the bc plane, with a root mean square of 4.47. On their own k-mesh, these sums have 0.32 states per eV and atom at the Fermi level.", "The resistivity times λ is 11.5 × 10⁻¹⁶ Ω m² along b, 23.5 at 4° from c and 35.9 at 4° from the normal to the bc plane, with a harmonic mean of 19.0."]}, "run_times": {"this_property": ["r²SCAN single point with band energies, 5 runs (12 atoms, 180 k-points): from 31 s (bands at 86 k-points) to 98 s (bands at 614 k-points) on 16 vCPUs (Intel Xeon), summing to 5.5 min.", "BoltzTraP2, band interpolation and Boltzmann transport, 3 runs (12 atoms, 7 bands): from 6 s (86 irreducible k-points) to 9 s (614 irreducible k-points) on 4 vCPUs (AMD EPYC), summing to 22 s.", "Together these used 89 vCPU-minutes."]}}